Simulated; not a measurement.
{"film": "amorphous InGaZnO₄ (cooled at 3 K/ps)", "defect": "one added H", "method": "Plane-wave PAW DFT in VASP 6.6.1, with the potentials In_d, Ga_d_GW, Zn, O and H, at 450 eV, in a periodic amorphous cell of about 72 metal atoms, made self-consistent at the one k-point (¼, ¼, ¼). Each run begins with a rough one in PBEsol, which in a charged cell gives a BRMIX warning, as it starts from neutral atoms. Every run is a single point at a structure that r²SCAN relaxed in our DFT code, in a cell that a learned potential had quenched. A defect's structure is a minimum from a search about one site. It needn't be the lowest there, nor its charge the stable one. The cell has one defect for about 100 O, and a uniform background cancels any charge. Its O are matched to the perfect film's by the least movement, which also names any vacant site, and a distance from the defect is from the nearest of that site and its H. r²SCAN and LAK are meta-GGAs, and HSE06 is a screened hybrid. A shift is a core electron's binding energy, as XPS sees it, less its element's mean in the perfect cell. An initial-state shift has no hole, and is that of the depth of r²SCAN's 1s level, for the metals too. A shift with the hole comes from the cost in total energy of taking an electron from one atom's O 1s, In 3d, Ga 2p or Zn 2p shell and out of the cell, while the valence electrons relax, without spin, and the atoms and the other core electrons are held. That cost less the 1s level's depth is set against its mean over eight O, or two atoms of that metal, drawn at random from the perfect cell, and the difference is added to the initial-state shift. A defect's cell is aligned with the perfect one on the levels of the half of the atoms that lie furthest from the defect. The atoms described are any hydroxyl's O, the nearest metal to any H on metal and, where electrons are trapped, the nearby metal or pair of metals whose spheres gain most s electrons in r²SCAN. Beside an H, those must also match the metals that hold the electrons in our DFT code. If that leaves no O or no metal, the most changed one is added, which is that within 4 Å whose 1s level the defect moves most, up or down. In, Ga and Zn count as bonded to O within 2.65, 2.35 and 2.5 Å, and to H within 2.45, 2.2 and 2.25, and H to O within 1.3.", "film's_making": "The film is modelled by 8 cubic, periodic and stoichiometric cells of 168 atoms, with no surface and no hydrogen of their own. A learned potential cooled each from a melt, at 3 K/ps from 1,900 to 700 K, at no pressure. r²SCAN relaxed the cells to zero pressure, though a cube keeps a shear stress of about 1 GPa, and aged them: it put a vacancy (neutral, and +2) or a proton at each O, or a hydride beside each metal atom, relaxed, undid that and relaxed again, and kept any form that was over 0.04 eV lower with no O–O or metal–metal bond. A wider search can still find lower ones. A sputtered or ALD film isn't made so, and its structure may differ.", "known_errors": "An initial-state shift can have the wrong sign beside a defect: in our first 450 or so defects, r²SCAN's hole added 0.4 to 1.0 eV at a hydroxyl, and took 0.3 to 1.0 eV from a metal with trapped electrons, 0.2 ± 0.1 from a hydride's metal and 0.1 ± 0.2 from an O beside a vacancy. Beside a charged defect that was alone, with no free carriers, the shifts would be roughly 0.2 eV higher for each positive charge and lower for each negative one, which can be 100% of them, and that isn't added. The few drawn atoms leave the zero of the shifts with a hole unsure by about 0.04 eV, or 8% of a shift of 0.5 eV. In five defects' cells, a cutoff of 600 eV or four k-points moved r²SCAN's shifts by at most 0.01 eV, or 2% of their mean size. Between gases, such shifts were within about 5% of those of PySCF with all electrons, though each metal had only two or three gases. No larger cell was tried, and no second code has repeated a film.", "lab_check": "Against hydroxyls' measured O 1s shifts in eight crystalline hydroxides and oxyhydroxides, r²SCAN's were 14% (0.16 eV) off on average, mostly too small, which passes our bar of 25%. LAK's and HSE06's were 12% off. In amorphous InGaZnO₄, ZnGa₂O₄ and ZnAl₂O₄, seven separations of O 1s from a metal's line, less the same in that metal's own oxide, were 92% (0.23 eV) off in r²SCAN, which misses that bar, though the sources themselves scatter by 0.1 to 0.3 eV. The shifts of metal–metal bonds in GaSe and InSe had the right sign and were 33% too small, but are too few for a test. No shift at a vacancy or a hydride was checked.", "series": "XPS shifts: added H atoms in amorphous InGaZnO₄ (cooled at 3 K/ps)", "cell": {"name": "cell 3, site 85", "atoms_with_no_defect": "In24 Ga24 Zn24 O96", "side_Å": 12.85, "film's_density_g/cm³": 5.88}, "charge": "−1", "hydrogen_is": "H on metal", "atoms_within_4_Å_of_the_defect_or_described_below,_by_their_numbers_in_this_cell,_xyz_in_Å": "H 168: 0.00 0.00 0.00; Zn 50: 0.19 -1.52 0.63; In 21: -1.47 1.05 -0.74; Ga 41: 1.83 0.95 -1.19; O 164: -1.45 1.51 1.32; O 103: 2.29 -0.71 -0.61; O 167: 0.15 1.18 -2.19; O 166: -2.24 -1.12 -1.16; O 158: -1.53 -1.61 1.67; O 95: 1.66 2.39 -0.06; O 154: 0.20 -2.82 -0.88; Zn 52: -0.01 2.88 0.98; Ga 38: -1.94 0.12 2.43; O 85: 1.40 -1.87 2.20; Zn 59: 2.84 -0.85 1.23; Ga 32: -1.57 -2.88 -1.28; O 139: -0.43 -0.04 3.58; Zn 67: -0.17 -0.07 -3.66; O 110: -1.46 3.37 -0.52; Zn 49: 2.41 -1.95 -2.16; O 140: -3.13 1.29 -1.97; O 159: 1.80 -0.60 -3.48", "about_this_form": ["This form came from a search for H on metal, which usually isn't the lowest at this charge: in r²SCAN a hydroxyl beside a metal–metal bond is often lower."], "atoms": [{"line": "O 1s of atom 103", "is": "the most changed O within 4 Å", "neighbours_(and_how_many_O_each_metal_has)": "Ga at 1.82 Å (4 O), Zn at 1.92 Å (4 O), Zn at 1.99 Å (4 O)", "from_the_defect_Å": 2.47, "in_the_perfect_film": "Ga at 1.84 Å (4 O), Zn at 1.99 Å (4 O), Zn at 2.05 Å (4 O), Zn at 2.10 Å (4 O)", "moved_from_there_Å": 0.59, "initial-state_shift_in_r²SCAN_eV": -0.49, "of_which_the_change_from_the_perfect_film_eV": -0.84, "shift_with_the_hole_eV": {"r²SCAN": -0.54, "LAK": -0.59, "HSE06": -0.58}}, {"line": "Zn 2p of atom 50", "is": "the nearest metal to an H on metal", "neighbours": "O at 1.99, 2.01 and 2.01 Å; H at 1.65 Å; nearest metal Zn at 2.80 Å", "from_the_defect_Å": 1.65, "in_the_perfect_film": "O at 1.93, 2.03, 2.04 and 2.05 Å; nearest metal Zn at 2.76 Å", "moved_from_there_Å": 0.1, "initial-state_shift_in_r²SCAN_eV": 0.12, "of_which_the_change_from_the_perfect_film_eV": -0.16, "shift_with_the_hole_eV": {"r²SCAN": -0.21, "LAK": -0.24, "HSE06": -0.24}}], "other_atoms_within_4_Å": {"columns": "the atom (and its neighbours), its distance from the defect in Å, its initial-state shift in r²SCAN, and the change in that from the perfect film, in eV", "rows": ["In 21 (5 O and 1 H, was 5 O) 1.95 0.24 -0.04", "Ga 41 (4 O) 2.38 -0.16 -0.31", "O 164 (InGaZn) 2.47 -0.56 -0.54", "O 167 (InGaZn2) 2.49 0.77 -0.30", "O 166 (In3Ga) 2.76 0.20 -0.23", "O 158 (GaZn2) 2.78 -0.46 -0.11", "O 95 (InGaZn) 2.91 -0.37 -0.12", "O 154 (InGaZn, was InGaZn2) 2.96 -0.11 -0.39", "Zn 52 (5 O) 3.05 -0.33 -0.06", "Ga 38 (5 O) 3.11 -0.17 -0.15", "O 85 (Ga2Zn2) 3.20 0.15 0.00", "Zn 59 (4 O) 3.21 -0.30 -0.23", "Ga 32 (4 O) 3.52 -0.15 -0.19", "O 139 (InGa2Zn) 3.60 -0.05 -0.07", "Zn 67 (4 O) 3.66 0.21 -0.09", "O 110 (InGaZn2) 3.71 -0.25 -0.30", "Zn 49 (4 O) 3.78 0.08 -0.24", "O 140 (In2Ga) 3.92 -0.08 -0.20", "O 159 (InGaZn2) 3.96 -0.17 -0.16"]}, "initial-state_shifts_in_r²SCAN_of_the_cell's_96_O": {"mean_change_from_the_perfect_film_of_the_12_within_4_Å_eV": -0.27, "greatest_eV": {"here": 0.77, "at_the_same_sites_in_the_perfect_film": 1.07}, "number_over_+0.8_eV": {"here": 0, "at_the_same_sites_in_the_perfect_film": 1}}, "rough_addition_to_the_shifts_beside_the_defect_if_it_were_alone,_with_no_background_or_free_carriers,_as_a_point_charge_in_the_film's_calculated_static_permittivity_eV": -0.2, "mean_seconds_for_one_hole_on_16_vCPUs,_with_the_last_two_starting_from_r²SCAN's_orbitals": {"the start in PBEsol": 298, "r²SCAN": 512, "LAK": 521, "HSE06": 3051}, "run_times": ["r²SCAN ground state, with core levels and field gradients, in VASP, 2 runs (168 to 169 atoms): 847 to 1,460 s each on 16 vCPUs (AMD EPYC).", "single points with a core hole in r²SCAN, then LAK, then HSE06, in VASP, 2 runs (169 atoms): 3,813 to 4,955 s each on 16 vCPUs (AMD EPYC).", "LAK ground state, with core levels and field gradients, in VASP (169 atoms): 1,534 s on 16 vCPUs (Intel Xeon).", "HSE06 ground state, with core levels and field gradients, in VASP (169 atoms): 3,285 s on 16 vCPUs (AMD EPYC)."]}